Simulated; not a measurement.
{"property": "binding of a point defect to a dislocation", "host": "Si", "host_structure": "diamond-cubic", "dislocation": "Lomer edge dislocation", "burgers_vector": "1/2⟨110⟩, 3.85 Å long", "line": "⟨110⟩", "glide_plane": "{001}", "form": "5/7 ring (rings as seen along the line)", "defect": "interstitial Cl", "series": ["Interstitials at the Lomer edge dislocation in Si, by defect", "Interstitial Cl at the dislocations of Si, by dislocation", "Interstitial Cl at the Lomer edge dislocation in diamond-cubic elements, by host"], "definition": "The defect's energy in the perfect crystal less that at its best place found at the core, each over the same cell without it, so that a positive value means attraction. The defect is defined by the atoms added and removed, and may take any shape. The main value has the Fermi level at the middle of each method's own gap, and on each side the charge that HSE06 makes stable there, among those found. The cores' own bands keep their filling.", "cell": "A periodic cell of 560 atoms, 15.4 Å long along the line, has two straight dislocations of opposite sign. Each lies 19 Å from the nearest other, and the cell was strained to cancel its mean stress, except along the line. One dislocation takes the defect.", "method": "Plane-wave PAW DFT in our DFT code, at 0 K, with no vibrations or spin–orbit coupling. Every run has a cutoff of 330 eV (the middle of its fade, and below the program's default for many elements) and Gaussian smearing of 0.01 eV. r²SCAN relaxed the structures, at its own lattice. The values in HSE06 and a dielectric-dependent r²SCAN hybrid (8.5% exact exchange, which is 1/ε∞ in r²SCAN) are single points on those. Each supercell's energy follows our DFT code's search for lower electronic states, magnetic ones included. The reference is a perfect supercell of 576 atoms with the same length along the line. Forces are under 0.02 eV/Å, at the k-point (¼, ¼, ¼). Charged cells have Kumagai and Oba's correction, with r²SCAN's static permittivity (a mean of 11.7), and the two cells are aligned by the potential at the atoms farthest from the cores. A charge counts only where our own test finds its carriers bound to the defect, and not spread through the cell or along a core. A carrier that only a hybrid's own relaxation would trap is missed.", "search": "At the core the learned potential PET-MAD made 96 relaxations, from unlike hollows and other places and from random leaps. At each charge of the main search another learned potential relaxed 76 starts. DFT relaxed 9 structures: the lowest of those, and at other charges its own lowest. The perfect crystal was searched likewise, with 7 in DFT.", "known_errors": "This kind of calculation missed its small check against measurements. In Si, r²SCAN binds neutral O 44% and neutral B 90% more strongly than measured, and neutral Au 53% more weakly, though measurements average over sites. A weaker check of sites, mostly against images of nitride alloys, passed with 9 of 10: in eight cases in GaN, AlN and diamond (four from one experiment) r²SCAN puts the solute on the observed side of the core, as its size alone would, and in GaN it picks the dislocation that gathers more Al, but not the one that gathers more Mg. Binding energies in other hosts, and the charge levels, are unchecked. In 15 repeats, a cell with 1.8 times the atoms changed r²SCAN's binding by 0.025 eV (3%) on average, and by up to 0.08 eV (20%) for a charged dopant in GaAs. In 5, a longer line changed it by 0.016 eV (1%) on average. In 29 random cases, two searches from different seeds, one twice as wide and neither with exchanges of atoms, gave main values within 0.05 eV in 25. For a vacancy and an interstitial in SiC they differed by 0.6 and 0.7 eV (19 and 66%). In 6 cases the energy at some charge differed by over 0.1 eV, so the other charges and the levels are less sure. On 67 bindings in 14 semiconductors, r²SCAN in VASP differed by 0.024 eV (2%) on average, and at most by 0.18 eV (43%), for Cu in InP. That leaves out five in which VASP ended in another spin state, and those in which it gave no value. In 58 tests of r²SCAN, PBEsol and RPBE on small cells, these settings gave forces within 0.5% of those at 600 eV with the default cores.", "doubts": ["Some of these results are doubtful; see the notes after them."], "charge": {"at_the_core": 1, "in_the_perfect_crystal": 1}, "binding_energy_eV": {"r²SCAN": 2.63, "HSE06": 2.59, "dielectric-dependent r²SCAN hybrid": 2.68}, "agreement": "All find attraction. They span 0.09 eV, or 3% of their mean size.", "by_charge": {"+1": {"r²SCAN at the core": "2 Si at 2.21–2.28 Å, 0.0 μB", "r²SCAN in the perfect crystal": "2 Si at 2.14 Å, 0.0 μB", "binding_eV": {"r²SCAN": 2.63, "HSE06": 2.59}}, "0": {"r²SCAN at the core": "leaves electrons in a band", "r²SCAN in the perfect crystal": "2 Si at 2.16–2.17 Å, 1.0 μB"}, "−1": {"r²SCAN at the core": "13 Si at 2.75–3.35 Å, 0.0 μB", "r²SCAN in the perfect crystal": "leaves electrons in a band"}, "−3": {"r²SCAN at the core": "leaves electrons in a band", "r²SCAN in the perfect crystal": "not calculated"}}, "charge_levels": {"about": "Transitions between the charges that count, in eV above the perfect crystal's valence edge, so with no shallow, hydrogen-like ones. HSE06 has only the charges that r²SCAN makes stable in or near its gap, at the core or in the crystal. The core's are given only within the window in which the clean core stays neutral, as judged by the clean array's bands and by opening a bond to trap two carriers.", "r²SCAN": {"crystal's_gap": 0.77, "in_the_perfect_crystal": {"+1/0": 0.74}, "window": [0.21, 0.54], "at_the_core": "none found", "binding_eV_with_the_Fermi_level_at_the_window's_ends": [2.63, 2.63]}, "HSE06": {"crystal's_gap": 1.15, "in_the_perfect_crystal": {"+1/0": 1.1}, "window": [0.23, 0.93], "at_the_core": "none found", "binding_eV_with_the_Fermi_level_at_the_window's_ends": [2.59, 2.59]}}, "structures_in_r²SCAN": {"about": "Of the main states. Atoms are given in Å from the guest, with z along the line, and at the core y normal to {001}. The crystal's nearest neighbours are 2.36 Å apart. An interstitial's clean site is the six nearest atoms of the clean cell. A Löwdin charge depends on its basis, and suits only a comparison of the two places.", "clean_core": {"period_ang": 3.85, "in_7.70_ang_of_line": {"rings_of_3_4_5_or_7_atoms": {"5": 4, "7": 4}, "atoms_without_their_four_usual_neighbours": {}}, "shortest_and_longest_bonds_ang": {"Si–Si": [2.27, 2.56]}, "least_and_greatest_bond_angle_deg": [96, 129]}, "at_the_core": {"ang_from_the_core's_middle": 1.8, "side": "away from the extra half-plane (stretched)", "clean_site's_Voronoi_volume_percent_over_the_crystal's": 10.2, "electron's_potential_energy_at_the_clean_site_over_the_far_atoms'_eV": -0.39, "nearest_atoms": "2 Si at 2.21–2.28 Å", "host_atoms_that_moved_over_0.3_bonds": 2, "Lowdin_charge_e": -0.06, "moment_added_to_the_cell_muB": 0.0, "charge_correction_eV": 0.06, "atoms": ["Cl 0.00 0.00 0.00", "Si 1.31 -1.78 -0.01", "Si -2.27 0.18 -0.01", "Si 3.23 -0.26 -0.01", "Si -2.20 1.33 2.04", "Si -2.20 1.33 -2.05", "Si -0.56 2.96 1.91", "Si -0.56 2.96 -1.93", "Si 0.78 -2.97 1.98", "Si 0.77 -2.97 -2.00", "Si 1.84 2.89 1.91", "Si 1.84 2.90 -1.92", "Si -3.61 -1.70 -0.01", "Si 3.36 1.14 1.92", "Si 3.36 1.14 -1.94", "Si 0.70 -1.39 3.82", "Si 0.70 -1.39 -3.84", "Si -1.62 -0.18 3.82", "Si -1.62 -0.18 -3.84"]}, "in_the_perfect_crystal": {"nearest_atoms": "2 Si at 2.14 Å", "host_atoms_that_moved_over_0.3_bonds": 2, "Lowdin_charge_e": 0.0, "moment_added_to_the_cell_muB": 0.0, "charge_correction_eV": 0.06, "atoms": ["Cl 0.00 0.00 0.00", "Si -0.01 1.98 0.81", "Si 0.01 -1.98 0.81", "Si 1.18 -2.27 -1.24", "Si -1.18 2.27 -1.24", "Si 2.31 2.16 0.81", "Si -2.31 -2.16 0.81", "Si 0.00 -1.20 -3.04", "Si 0.00 1.20 -3.04", "Si -3.28 -1.18 -1.13", "Si 3.28 1.18 -1.13", "Si -1.17 2.07 2.81", "Si 1.17 -2.07 2.81", "Si 3.30 -1.21 -1.12", "Si -3.30 1.21 -1.12"]}}, "notes_on_the_results": {"doubts": ["So whatever happens over about 5 Å from a core may owe more to the cell than to a lone dislocation."]}, "run_times": ["r²SCAN relaxation of the host alone in the dipole's cell, with a search for lower electronic states, in our DFT code (560 atoms): 302 s on 32 vCPUs (AMD EPYC).", "a search of a defect's sites and shapes, with the learned potential PET-MAD, 2 runs (560 to 576 atoms): 348 to 533 s each on 16 vCPUs (AMD EPYC).", "r²SCAN relaxation of the defect in the dipole's cell, with a search for lower electronic states, in our DFT code, 9 runs (561 atoms): 268 to 976 s each on 32 vCPUs (AMD EPYC).", "relaxations with a learned potential, and not DFT, 10 runs (561 to 577 atoms): 8 to 28 s each on one shared H100.", "r²SCAN relaxation of the host after the guest has left, in the dipole's cell, with a search for lower electronic states, in our DFT code (560 atoms): 349 s on 32 vCPUs (AMD EPYC).", "HSE06 single point of the defect in the dipole's cell, with a search for lower electronic states, in our DFT code (561 atoms): 44 s on one H200.", "HSE06 single point of the host alone in the dipole's cell, with a search for lower electronic states, in our DFT code (560 atoms): 49 s on one H100.", "HSE06 single point of the defect in the dipole's cell, with a search for lower electronic states, in our DFT code (561 atoms): 48 s on one H100.", "r²SCAN relaxation of carriers that the clean core traps, in the dipole's cell, with a search for lower electronic states, in our DFT code, 2 runs (560 atoms): 529 to 591 s each on 32 vCPUs (AMD EPYC).", "dielectric-dependent r²SCAN hybrid single point of the defect in the dipole's cell, with a search for lower electronic states, in our DFT code (561 atoms): 55 s on one H200.", "dielectric-dependent r²SCAN hybrid single point of the host alone in the dipole's cell, with a search for lower electronic states, in our DFT code (560 atoms): 56 s on one H200.", "r²SCAN relaxation of the host alone in the perfect supercell, with a search for lower electronic states, in our DFT code (576 atoms): 321 s on 32 vCPUs (AMD EPYC).", "r²SCAN relaxation of the defect in the perfect supercell, with a search for lower electronic states, in our DFT code, 7 runs (577 atoms): 333 to 1,174 s each on 32 vCPUs (AMD EPYC).", "HSE06 single point of the defect in the perfect supercell, with a search for lower electronic states, in our DFT code, 2 runs (577 atoms): 44 to 52 s each on one H200.", "HSE06 single point of the host alone in the perfect supercell, with a search for lower electronic states, in our DFT code (576 atoms): 47 s on one H100.", "dielectric-dependent r²SCAN hybrid single point of the defect in the perfect supercell, with a search for lower electronic states, in our DFT code (577 atoms): 55 s on one H200.", "dielectric-dependent r²SCAN hybrid single point of the host alone in the perfect supercell, with a search for lower electronic states, in our DFT code (576 atoms): 56 s on one H200."]}